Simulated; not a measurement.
{"material": "amorphous In₆₇Si₁₅Sn₁₀Zn₈ oxide", "family": "amorphous oxide semiconductors", "design": {"base": "In", "second": "Si", "second_percent": 15, "third": "Zn", "third_percent": 8, "fourth": "Sn", "fourth_percent": 10}, "nominal_atomic_percent": {"In": 25.92, "O": 61.32, "Si": 5.8, "Sn": 3.87, "Zn": 3.09}, "method": "One cell of this glass, which learned potentials quenched from the melt and DFT then relaxed. One cell's values scatter about the glass's. Springs kept the hot anions from pairing. So fast a quench leaves more disorder than a real glass has, and the composition may really crystallise or unmix. VASP then calculated the cells in r²SCAN+rVV10 at one k-point, without spin. A cell counts as relaxed if no force is over 0.15 eV/Å. A learned potential proposes how the ions follow a strain or a field, and directions in which it slides are pinned. That can leave one cell's modulus a fifth too high. The moduli are Voigt's averages, an upper bound. Neighbours are counted within 1.32 times the cation's usual distance to its three nearest anions, and their means are over the cations. The mean bond length averages each kind of bond's median. The formation energy is from the elements' crystals and molecules, whose runs had their own cutoff and k-meshes, with no correction. The electrons' responses are plain r²SCAN's. ε∞ is from our DFT code, by perturbation theory on a 3×3×3 mesh, with the cells as VASP had relaxed them. The ions' part of κ is VASP's, with Born charges from a finite field at one k-point. The spectrum is VASP's, of independent electrons on a 3×3×3 mesh, with the empty bands raised by HSE06's shift. Tauc's line is fitted where α is 30,000 to 200,000 per cm, and no gap is given where it ends well below the cells' lowest transitions. The index is at 633 nm, from our DFT code's ε∞, with that spectrum's dispersion.", "check_against_measurements": {"summary": "Against measurements on dense films and bulk glasses of oxides and oxynitrides, this method's mean error, and its root-mean-square error in a change, were: density 1% low and 5% (45 cases); Young's modulus 18% low and 21% (29 cases); index 1% high and 3% (34 cases); dielectric constant κ 3% low and 37% (76 cases); Tauc gap 13% low and 23% (31 cases, and 1 with no value). Over amorphous materials of all sorts, they were 1% high and 2% for 50 bond lengths, and 1% high and 13% for 53 coordination numbers. No formation energy or thermal conductivity was compared. Those cases had ε∞ from VASP's finite field at one k-point, so the index and κ with our DFT code's ε∞ haven't been compared with measurements.", "properties": {"density": {"bar": "met", "least_change_taken_as_resolved": "12%"}, "Young's modulus": {"bar": "missed, with an error in a change of 21% (23% among films), against a bar of 11% and 64% for predicting no change", "least_change_taken_as_resolved": "26%"}, "refractive index": {"bar": "missed, with an error in a change of 4.1% among films, against a bar of 3.5% and 19% for predicting no change", "least_change_taken_as_resolved": "7%"}, "dielectric constant κ": {"bar": "missed, with an error in a change of 37% (45% among films), against a bar of 15% and 90% for predicting no change", "least_change_taken_as_resolved": "57%"}, "mean bond length": {"bar": "missed, with an error in a change of 2.7% among films, against a bar of 2% and 22% for predicting no change", "least_change_taken_as_resolved": "4%"}, "mean coordination number": {"bar": "missed, with an error in a change of 13% (15% among films), against a bar of 10% and 69% for predicting no change", "least_change_taken_as_resolved": "17%"}}}, "atoms_in_the_cell": {"In": 26, "O": 62, "Si": 6, "Sn": 4, "Zn": 3}, "density_g_per_cm3": 6.258, "youngs_modulus_gpa": 121.612, "mean_coordination": 5.41, "mean_bond_length_angstrom": 2.082, "formation_energy_ev_per_atom": -1.994, "static_dielectric_constant": 12.816, "refractive_index": 2.07, "bulk_modulus_gpa": 117.042, "shear_modulus_gpa": 45.828, "electronic_dielectric_constant": 4.092, "hse06_gap_between_levels_at_gamma_ev": 2.351, "failures": [], "structure_from_the_learned_potential": {"cubic_cell_side_angstrom": 10.869, "positions_angstrom": {"In": [[8.63, 7.565, 9.146], [0.539, 8.887, 8.109], [4.485, 8.86, 3.148], [4.832, 1.263, 5.013], [5.42, 2.226, 8.252], [3.77, 4.934, 8.935], [7.771, 2.918, 6.165], [6.019, 2.473, 1.349], [2.32, 1.252, 7.844], [0.16, 5.479, 10.671], [2.479, 2.627, 10.852], [7.673, 4.323, 9.718], [1.935, 9.677, 5.131], [2.509, 1.362, 2.833], [5.617, 8.089, 10.706], [10.575, 5.382, 7.544], [2.534, 8.083, 10.506], [10.545, 2.177, 5.148], [9.322, 5.078, 4.552], [0.039, 8.049, 2.324], [9.976, 2.243, 8.324], [8.158, 10.143, 6.619], [2.431, 3.797, 5.865], [7.597, 10.85, 9.842], [4.144, 0.08, 0.133], [6.08, 5.392, 3.677]], "O": [[10.602, 6.897, 9.012], [9.566, 6.578, 6.156], [5.214, 4.18, 2.305], [3.726, 1.418, 9.461], [1.672, 3.039, 1.93], [4.147, 6.554, 10.461], [9.647, 3.866, 6.411], [1.144, 9.641, 9.948], [4.062, 9.029, 1.057], [2.134, 4.573, 10.252], [10.064, 1.525, 1.482], [7.766, 3.3, 0.663], [9.33, 9.224, 8.075], [8.919, 3.043, 3.994], [2.024, 0.519, 0.919], [3.146, 5.806, 4.996], [0.997, 7.207, 0.735], [9.486, 0.659, 9.696], [6.187, 0.636, 0.253], [0.141, 9.102, 4.178], [5.466, 3.885, 9.74], [10.522, 10.008, 1.622], [0.949, 1.766, 9.526], [0.881, 7.873, 6.173], [6.233, 7.264, 4.686], [4.419, 6.675, 2.809], [0.7, 3.99, 4.253], [10.578, 4.659, 1.785], [3.506, 10.61, 3.916], [4.102, 0.469, 6.859], [3.742, 8.679, 6.112], [1.312, 10.499, 6.944], [7.467, 6.019, 8.343], [6.521, 0.145, 8.038], [8.862, 8.7, 5.22], [8.028, 5.43, 2.761], [8.738, 7.828, 2.105], [9.969, 4.187, 9.253], [5.8, 2.625, 6.19], [10.51, 6.708, 3.924], [3.178, 2.418, 4.52], [4.031, 1.878, 1.331], [2.334, 7.713, 8.477], [0.952, 2.449, 6.772], [6.473, 6.689, 1.153], [6.463, 9.561, 2.888], [0.426, 0.824, 3.702], [6.7, 10.766, 5.177], [7.155, 4.963, 5.481], [7.462, 8.822, 10.281], [9.154, 1.195, 6.497], [2.088, 5.521, 2.591], [3.533, 3.239, 7.616], [1.776, 5.304, 7.209], [4.63, 6.159, 7.355], [4.448, 9.356, 9.405], [2.496, 8.027, 3.612], [8.655, 0.151, 3.325], [6.587, 8.485, 7.241], [8.771, 6.052, 0.081], [6.2, 1.387, 3.215], [7.682, 2.722, 8.354]], "Si": [[1.026, 4.295, 2.677], [2.961, 6.477, 3.526], [8.057, 6.489, 1.49], [7.05, 0.063, 3.585], [10.115, 0.367, 2.634], [10.327, 7.821, 5.178]], "Sn": [[6.505, 6.559, 6.626], [4.975, 9.67, 7.502], [0.247, 0.317, 10.84], [2.825, 6.968, 6.712]], "Zn": [[4.712, 5.486, 1.06], [9.132, 3.235, 1.98], [7.709, 8.227, 3.758]]}}, "structure_relaxed_by_dft": {"cubic_cell_side_angstrom": 10.852, "positions_angstrom": {"In": [[8.613, 7.552, 9.136], [0.529, 8.87, 8.099], [4.487, 8.84, 3.152], [4.821, 1.259, 4.998], [5.412, 2.22, 8.251], [3.775, 4.945, 8.924], [7.754, 2.905, 6.149], [6.002, 2.479, 1.327], [2.314, 1.244, 7.839], [0.164, 5.471, 10.654], [2.489, 2.639, 10.822], [7.663, 4.316, 9.705], [1.928, 9.68, 5.112], [2.509, 1.358, 2.824], [5.612, 8.081, 10.701], [10.555, 5.372, 7.538], [2.533, 8.076, 10.488], [10.534, 2.16, 5.143], [9.31, 5.065, 4.544], [0.063, 8.029, 2.332], [9.964, 2.245, 8.312], [8.131, 10.129, 6.614], [2.433, 3.796, 5.864], [7.591, 10.833, 9.816], [4.138, 0.075, 0.14], [6.07, 5.389, 3.666]], "O": [[10.592, 6.894, 8.998], [9.535, 6.566, 6.156], [5.202, 4.169, 2.307], [3.728, 1.405, 9.443], [1.651, 3.021, 1.911], [4.144, 6.548, 10.432], [9.635, 3.849, 6.416], [1.147, 9.634, 9.926], [4.057, 9.009, 1.066], [2.129, 4.583, 10.229], [10.053, 1.519, 1.488], [7.755, 3.302, 0.665], [9.303, 9.219, 8.074], [8.898, 3.028, 4.0], [2.028, 0.492, 0.926], [3.128, 5.803, 4.98], [0.998, 7.197, 0.727], [9.477, 0.671, 9.688], [6.18, 0.638, 0.243], [0.127, 9.102, 4.182], [5.455, 3.88, 9.765], [10.506, 9.98, 1.617], [0.955, 1.772, 9.517], [0.874, 7.856, 6.167], [6.225, 7.261, 4.67], [4.41, 6.671, 2.799], [0.695, 3.977, 4.246], [10.549, 4.663, 1.789], [3.51, 10.594, 3.904], [4.073, 0.459, 6.833], [3.739, 8.664, 6.074], [1.306, 10.478, 6.934], [7.448, 6.006, 8.334], [6.498, 0.146, 8.019], [8.841, 8.688, 5.223], [8.019, 5.414, 2.762], [8.741, 7.81, 2.099], [9.951, 4.177, 9.251], [5.783, 2.61, 6.186], [10.504, 6.694, 3.93], [3.165, 2.419, 4.512], [4.019, 1.885, 1.325], [2.35, 7.724, 8.454], [0.962, 2.442, 6.76], [6.467, 6.673, 1.152], [6.46, 9.548, 2.874], [0.441, 0.815, 3.701], [6.68, 10.75, 5.166], [7.141, 4.949, 5.475], [7.455, 8.812, 10.274], [9.138, 1.184, 6.489], [2.092, 5.494, 2.572], [3.532, 3.246, 7.62], [1.768, 5.3, 7.199], [4.623, 6.149, 7.328], [4.44, 9.342, 9.393], [2.459, 8.016, 3.574], [8.648, 0.151, 3.331], [6.568, 8.469, 7.232], [8.76, 6.035, 0.074], [6.197, 1.401, 3.202], [7.658, 2.71, 8.345]], "Si": [[1.019, 4.281, 2.668], [2.947, 6.468, 3.504], [8.052, 6.471, 1.488], [7.039, 0.071, 3.573], [10.106, 0.353, 2.636], [10.303, 7.812, 5.181]], "Sn": [[6.501, 6.549, 6.61], [4.952, 9.651, 7.487], [0.253, 0.321, 10.827], [2.815, 6.964, 6.692]], "Zn": [[4.706, 5.472, 1.047], [9.11, 3.225, 1.987], [7.709, 8.215, 3.743]]}}, "run_times": ["r²SCAN response to a field in our DFT code, 4 runs (98 to 101 atoms): 26 to 33 s each on one H100."]}